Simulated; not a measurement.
{"formula": "Bi2Mo2O9", "space_group": "P2_1/c", "property": "the optical frequencies, with the atoms that move in each", "method": {"name": "lattice dynamics at Γ, starting from the crystal as relaxed in HSE06+D3", "program": "our DFT code", "run_in": "HSE06+D3", "as_run": ["Our DFT code calculated the vibrations at Γ by perturbation theory in HSE06+D3, for the relaxed crystal. The force constants come from a coarser k-mesh than usual, and are corrected by the change that r²SCAN shows between the two."], "in_general": "The harmonic frequencies at the zone centre of the primitive cell are calculated in the ground state's own method and magnetic order, for a metal or an insulator. They leave out the longitudinal shift, anharmonicity and the rest of the zone, so they can't show that a crystal is stable. Against 15 or more crystals' measurements, r²SCAN's and HSE06's highest frequency was typically 2 or 3% off, more if soft. Our DFT code gives the force constants, or VASP the forces on displaced atoms, from which our own scripts take them. The scripts impose the crystal's symmetry and the acoustic sum rule, and find the modes."}, "notes": ["Our DFT code calculated the vibrations at Γ by perturbation theory in HSE06+D3, for the relaxed crystal. The force constants come from a coarser k-mesh than usual, and are corrected by the change that r²SCAN shows between the two."], "caution": "Some of these results are doubtful; see the notes after them.", "structure": {"cell": {"a": 11.76, "b": 10.718, "c": 16.666, "beta": 134.68}, "sites": [["Bi", "4e", 0.0044, 0.1233, 0.2447], ["Bi", "4e", 0.3392, 0.6235, 0.2528], ["Bi", "4e", 0.3455, 0.6219, 0.6031], ["Bi", "4e", 0.3572, 0.1191, 0.6001], ["Mo", "4e", 0.0029, 0.6264, 0.92], ["Mo", "4e", 0.0064, 0.6269, 0.5879], ["Mo", "4e", 0.3292, 0.6226, 0.918], ["Mo", "4e", 0.3373, 0.1324, 0.9197], ["O", "4e", 0.0843, 0.2429, 0.6816], ["O", "4e", 0.0836, 0.5078, 0.9002], ["O", "4e", 0.0933, 0.0067, 0.9069], ["O", "4e", 0.0971, 0.742, 0.6941], ["O", "4e", 0.1377, 0.2032, 0.0384], ["O", "4e", 0.1499, 0.0546, 0.5995], ["O", "4e", 0.158, 0.5622, 0.6022], ["O", "4e", 0.1668, 0.6891, 0.0567], ["O", "4e", 0.2092, 0.5119, 0.8098], ["O", "4e", 0.2164, 0.2528, 0.8998], ["O", "4e", 0.2178, 0.7426, 0.9086], ["O", "4e", 0.2232, 0.0129, 0.8199], ["O", "4e", 0.4329, 0.5459, 0.0454], ["O", "4e", 0.4447, 0.0648, 0.0549], ["O", "4e", 0.4541, 0.6933, 0.9063], ["O", "4e", 0.4566, 0.1891, 0.9023], ["O", "4e", 0.4681, 0.7361, 0.7526], ["O", "4e", 0.4747, 0.0054, 0.7483]], "relaxed_in": "HSE06+D3", "starting_structure": "a measured one from the Crystallography Open Database"}, "values": {"lowest_optical_vibration_at_Γ_in_cm⁻¹": 40, "highest_vibration_at_Γ_without_the_longitudinal_shift_in_cm⁻¹": 962}, "notes_on_the_results": {"notes": ["Optical vibrations at Γ in cm⁻¹, each with the element that has the largest share of its kinetic energy: 40 (80% Bi), 40 (91% Bi), 42 (75% Bi), 45 (72% Bi), 45 (85% Bi), 46 (83% Bi), 46 (68% Bi), 47 (85% Bi), 49 (74% Bi), 49 (84% Bi), 50 (84% Bi), 54 (72% Bi), 55 (71% Bi), 56 (78% Bi), 58 (73% Bi), 59 (45% Mo), 60 (48% Bi), 63 (50% Mo), 65 (80% Bi), 65 (80% Bi), 66 (54% Bi), 67 (69% Bi), 68 (40% Bi), 68 (47% Bi), 70 (58% Bi), 70 (59% Bi), 71 (81% Bi), 72 (47% Bi), 73 (52% Bi), 74 (47% Bi), 75 (57% Bi), 76 (60% Bi), 77 (45% Mo), 78 (71% Bi), 79 (59% Bi), 79 (66% Bi), 79 (75% Bi), 80 (45% Bi), 81 (38% Bi), 85 (75% Bi), 85 (51% Bi), 86 (38% Mo), 87 (49% Bi), 87 (47% Mo), 87 (62% Bi), 89 (37% Bi), 90 (43% Mo), 91 (48% Bi), 91 (48% Mo), 92 (36% Mo), 92 (42% Bi), 95 (51% Mo), 96 (34% O), 97 (46% Bi), 98 (44% Bi), 101 (35% O), 102 (49% Mo), 103 (47% Bi), 106 (42% Bi), 107 (35% Bi), 107 (38% Mo), 108 (64% O), 108 (43% Bi), 110 (42% O), 110 (34% Mo), 112 (43% Mo), 113 (45% Mo), 113 (44% Mo), 117 (50% Mo), 118 (45% O), 118 (42% Bi), 119 (44% Mo), 122 (35% O), 123 (46% Mo), 124 (45% Mo), 124 (48% Bi), 127 (40% O), 127 (36% O), 128 (47% Mo), 129 (43% O), 130 (59% Bi), 132 (45% O), 132 (48% O), 136 (47% Mo), 137 (49% Mo), 137 (49% Bi), 141 (42% Mo), 142 (46% O), 143 (37% O), 144 (41% O), 145 (46% Mo), 147 (62% O), 147 (44% O), 151 (56% O), 154 (41% Bi), 155 (63% O), 156 (75% O), 159 (55% O), 166 (87% O), 169 (90% O), 169 (79% O), 170 (82% O), 172 (67% O), 174 (76% O), 174 (88% O), 177 (80% O), 180 (83% O), 180 (73% O), 181 (82% O), 182 (75% O), 183 (80% O), 183 (87% O), 186 (84% O), 187 (85% O), 190 (84% O), 190 (70% O), 192 (93% O), 196 (92% O), 198 (86% O), 199 (79% O), 200 (79% O), 201 (95% O), 205 (88% O), 206 (85% O), 206 (82% O), 209 (88% O), 210 (91% O), 210 (84% O), 217 (93% O), 218 (92% O), 219 (88% O), 221 (82% O), 222 (88% O), 226 (89% O), 228 (88% O), 229 (92% O), 233 (84% O), 235 (84% O), 243 (91% O), 243 (87% O), 248 (91% O), 252 (84% O), 255 (91% O), 255 (85% O), 259 (87% O), 264 (91% O), 269 (89% O), 269 (90% O), 271 (88% O), 271 (89% O), 273 (93% O), 273 (91% O), 277 (92% O), 278 (89% O), 290 (84% O), 291 (92% O), 292 (95% O), 296 (94% O), 296 (96% O), 299 (96% O), 300 (84% O), 306 (90% O), 307 (94% O), 309 (98% O), 311 (91% O), 312 (88% O), 313 (96% O), 313 (98% O), 315 (92% O), 317 (88% O), 318 (94% O), 319 (86% O), 322 (96% O), 327 (95% O), 327 (95% O), 328 (94% O), 332 (95% O), 333 (99% O), 333 (93% O), 340 (94% O), 340 (98% O), 343 (92% O), 343 (96% O), 345 (96% O), 349 (93% O), 351 (97% O), 353 (95% O), 353 (97% O), 354 (98% O), 355 (97% O), 358 (98% O), 360 (95% O), 362 (97% O), 363 (95% O), 367 (97% O), 370 (97% O), 373 (95% O), 374 (92% O), 376 (93% O), 376 (95% O), 377 (93% O), 378 (95% O), 378 (95% O), 381 (96% O), 382 (94% O), 382 (96% O), 382 (95% O), 385 (94% O), 386 (94% O), 389 (93% O), 390 (95% O), 390 (94% O), 391 (94% O), 393 (96% O), 397 (94% O), 398 (96% O), 398 (96% O), 399 (93% O), 401 (91% O), 401 (87% O), 402 (92% O), 402 (98% O), 407 (90% O), 409 (99% O), 410 (88% O), 410 (89% O), 411 (92% O), 412 (94% O), 418 (91% O), 433 (99% O), 435 (98% O), 437 (98% O), 438 (98% O), 455 (98% O), 458 (97% O), 479 (92% O), 479 (92% O), 483 (93% O), 523 (94% O), 524 (94% O), 541 (95% O), 594 (98% O), 597 (98% O), 618 (96% O), 621 (97% O), 729 (78% O), 731 (77% O), 736 (77% O), 743 (78% O), 743 (76% O), 748 (76% O), 750 (77% O), 753 (78% O), 755 (79% O), 756 (79% O), 758 (78% O), 762 (78% O), 768 (78% O), 778 (78% O), 779 (77% O), 782 (79% O), 782 (76% O), 783 (76% O), 784 (79% O), 785 (77% O), 787 (78% O), 788 (77% O), 794 (78% O), 795 (79% O), 796 (77% O), 801 (77% O), 805 (80% O), 806 (80% O), 806 (79% O), 810 (78% O), 822 (79% O), 825 (79% O), 826 (79% O), 828 (79% O), 837 (79% O), 839 (80% O), 840 (81% O), 850 (80% O), 853 (82% O), 857 (81% O), 864 (83% O), 873 (84% O), 885 (84% O), 892 (84% O), 905 (88% O), 917 (92% O), 924 (89% O), 927 (89% O), 934 (99% O), 935 (98% O), 935 (97% O), 935 (99% O), 939 (98% O), 940 (98% O), 942 (97% O), 942 (95% O), 943 (98% O), 945 (95% O), 947 (95% O), 957 (94% O), 957 (91% O), 959 (92% O), 960 (91% O), 962 (87% O). In a polar crystal these are the transverse frequencies.", "Each element's frequency in cm⁻¹, if one of its atoms moved in every primitive cell, all in step, with the other atoms held, as a root mean square over sites and directions: Bi 118, Mo 409 and O 503. The root mean square of all the frequencies at Γ, with the three acoustic ones as zero, is 450 cm⁻¹."], "on_the_method": {"caveats": ["D3's coefficients change steeply with this crystal's size, which may have given it a false cell, energy, modulus or magnetic order."]}}, "run_times": {"this_calculation": ["Our DFT code, HSE06+D3 DFPT Γ-point phonons with their ground state (104 atoms, 4 k-points): 4.3 h on 32 vCPUs (AMD EPYC).", "Our DFT code, r²SCAN DFPT Γ-point phonons with their ground state, 2 runs (104 atoms): 40 min (4 k-points) and 47 min (8 k-points) on 16 vCPUs (AMD EPYC).", "Together these used 161 vCPU-hours."]}}